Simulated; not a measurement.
{"formula": "Nb3Mo7", "space_group": "C2/m", "property": "relaxed structure and formation energy", "method": {"name": "r²SCAN", "program": "dft", "known_error": "On alloys and other crystals with few anions or none in our tests, it missed measured formation enthalpies by 0.05 eV per atom and volumes by 1.5% on average. Its competing phases and elements may have used one too. Put on one zero, their energies agreed within 0.13 meV per atom in nine of ten, but about one magnetic run in fifty ended in another state."}, "notes": ["A learned potential took the relaxation's first steps, and DFT finished it. No distortion of lower symmetry was looked for, except any that an order of spins or orbitals brings, so the crystal may be unstable against one.", "The hull is built from a list of measured and predicted phases of these elements, in the same method. Most of those were relaxed by a learned potential and then loosely by DFT, which in a few left the potential's cell as it was.", "In our tests the cohesive energies of 22 transition metals missed by 0.4 eV per atom on average, and a compound carries its elements' errors in proportion.", "The states at the Fermi level are averaged over about 0.1 eV.", "A label such as Nb1 counts that element's sites, in the structure's order.", "The formation energy is relative to bcc Nb and bcc Mo.", "Our list of phases has no other structure of this formula, so none was compared."], "values": {"formation_energy_eV_per_atom": -0.097, "energy_above_hull_meV_per_atom": 6, "cohesive_energy_eV_per_atom": 5.97, "band_gap_eV": 0.0, "states_at_fermi_level_per_eV_per_atom": 0.47, "unenhanced_sommerfeld_coefficient_mJ_per_K2_per_mol_of_atoms": 1.11, "density_g_per_cm3": 9.71, "volume_Å3_per_atom": 16.25, "magnetic_order": "none", "dimensions_of_bonding": 3, "is_polar": false, "nearest_neighbours_Å": {"Mo–Mo": 2.75, "Nb–Mo": 2.75}, "neighbours": {"Nb1": "12 Mo (4 at 2.76, 4 at 2.77 and 4 at 3.19 Å) and 2 Nb at 3.18 Å", "Nb2": "11 Mo (8 at 2.75 to 2.79 and 3 at 3.19 Å) and 3 Nb (1 at 3.18 and 2 at 3.20 Å)", "Mo1": "4 Nb (2 at 2.76 and 2 at 2.77 Å) and 10 Mo (4 at 2.77 and 6 at 3.18 Å)", "Mo2": "5 Nb (1 at 2.75, 1 at 2.77 and 3 at 2.78 Å) and 9 Mo (3 at 2.75 to 2.76 and 6 at 3.18 to 3.21 Å)", "Mo3": "9 Mo (8 at 2.75 to 2.77 and 1 at 3.20 Å) and 5 Nb at 3.19 Å", "Mo4": "9 Mo (3 at 2.75 to 2.77 and 6 at 3.17 to 3.21 Å) and 5 Nb (4 at 2.76 and 1 at 2.79 Å)"}, "lowest_mixture_of_other_formulas": [{"formula": "NbMo2", "space_group": "I4/mmm", "share_of_atoms": 0.6, "formation_energy_eV_per_atom": -0.114, "structure_is_from": "OQMD"}, {"formula": "NbMo3", "space_group": "Fm-3m", "share_of_atoms": 0.4, "formation_energy_eV_per_atom": -0.089, "structure_is_from": "OQMD"}], "energy_above_that_mixture_meV_per_atom": 6}, "measured": ["Measured on Nb0.3Mo0.7 (alloy, bcc, Im-3m): Sommerfeld coefficient 1.46 mJ/(K²·mol of atoms)."], "structure": {"cell": {"a": 13.534, "b": 4.513, "c": 5.53, "beta": 105.75}, "sites": [["Nb", "2a", 0, 0, 0], ["Nb", "4i", 0.1993, 0, 0.7999], ["Mo", "2c", 0, 0, 0.5], ["Mo", "4i", 0.1997, 0, 0.3027], ["Mo", "4i", 0.3998, 0, 0.6004], ["Mo", "4i", 0.4014, 0, 0.1025]], "relaxed_in": "r²SCAN", "before_relaxation": {"source": "a calculated one from the Alexandria database", "space_group": "C2/m", "cell": {"a": 13.594, "b": 4.537, "c": 5.548, "beta": 105.87}, "sites": [["Nb", "2a", 0, 0, 0], ["Nb", "4i", 0.1995, 0, 0.7995], ["Mo", "2c", 0, 0, 0.5], ["Mo", "4i", 0.1998, 0, 0.3028], ["Mo", "4i", 0.3999, 0, 0.6004], ["Mo", "4i", 0.4014, 0, 0.1026]]}}, "notes_on_the_results": {"notes": ["The relaxed crystal is itself among the listed phases, one from Alexandria.", "No lower state came from starting with parallel or opposed spins."]}, "run_times": {"relaxation_and_ground_state": ["The learned potential PET-MAD, first guess at the structure, which DFT may not use (10 atoms): 8 s on 4 vCPUs (AMD EPYC).", "r²SCAN single point, 2 runs (10 atoms): 11 s (200 k-points, light settings) and 14 s (60 k-points, spin-polarised) on 4 vCPUs (AMD EPYC).", "r²SCAN single point, 9 runs (10 atoms): from 7 s (200 k-points, spin-polarised, light settings) to 13 s (588 k-points) on 16 vCPUs (AMD EPYC), summing to 85 s.", "r²SCAN relaxation, 2 runs (10 atoms): 12 s (240 k-points, 6 steps) and 16 s (588 k-points, 5 steps) on 16 vCPUs (AMD EPYC).", "r²SCAN single point with band energies (10 atoms, 315 k-points, bands at 433 k-points): 14 s on 16 vCPUs (AMD EPYC).", "Together these used 36 vCPU-minutes."]}}